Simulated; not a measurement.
{"formula": "Ca3LaIr2", "space_group": "C2/m", "property": "optical response and colour of a metal", "method": {"name": "r²SCAN", "program": "dft", "known_error": "In our tests on 21 metals, its reflectance near 633 nm missed the measured one by 4 percentage points in the median, but by 19 to 28 in copper, TiN and AuAl₂, and in an earlier test by 38 in VN."}, "notes": ["The spectrum is that of independent particles, without local fields or spin–orbit coupling. The free electrons' damping isn't calculated, but taken as 0.1 eV. The transitions between bands are smeared by 0.1 eV, and their lifetimes, which would smooth peaks and dips, are left out.", "A reflectance is a flat surface's at normal incidence, and the colour is that of its mirror reflection in daylight. They and ε are means over polarisations. The film is free-standing and has that mean ε, and the sunlight is AM1.5G. The sphere is far smaller than the wavelength, and a value for a range is a mean over photon energy.", "r²SCAN misplaces the f levels of La, so the transitions from or to them are unreliable.", "The lowest plasmon is taken as the first energy at which ε₁ rises through zero with an ε₂ under 2, or under 5 if that zero is sharp. The strongest peak of energy loss can lie far higher. Over 8 eV ε₁ often grazes zero, so the plasmon can be many eV wide, and another zero could have counted. Its energy hasn't been tested against measurement."], "values": {"unscreened_plasma_energy_of_free_electrons_eV": 2.37, "least_unscreened_plasma_energy_over_polarisations_eV": 2.21, "polarisation_of_plasmon_and_onset": "in the direction in which the crystal conducts best", "lowest_plasmon_eV": 10.12, "interband_onset_eV": null, "reflectance_percent": {"450 nm": 45, "550 nm": 49, "633 nm": 51, "650 nm": 51}, "permittivity_at_633_nm": {"ε1": -0.51, "ε2": 16}, "interband_ε2": {"0.5 eV": 52, "0.75 eV": 43, "1 eV": 31, "1.25 eV": 23, "1.5 eV": 19, "2 eV": 15, "3 eV": 11, "5 eV": 5.3}, "plasmonic_quality_−ε1/ε2_at_633_nm": 0.03, "colour_CIELAB": {"L*": 75, "a*": 0, "b*": 3, "C*": 3}, "sunlight_absorbed_by_an_opaque_piece_percent": 46, "daylight_through_a_10_nm_film_percent": 30, "width_of_hyperbolic_range_eV": 0.0, "absorption_of_a_small_sphere_in_water_um2_per_um3": {"400 to 700 nm": 19, "700 to 1350 nm": 6.6}, "mean_interband_ε2_from_800_to_2500_nm": 32}, "structure": {"cell": {"a": 19.922, "b": 4.148, "c": 8.268, "beta": 111.79}, "sites": [["Ca", "4i", 0.0251, 0, 0.3332], ["Ca", "4i", 0.3217, 0, 0.5622], ["Ca", "4i", 0.3993, 0, 0.9933], ["La", "4i", 0.1891, 0, 0.798], ["Ir", "4i", 0.203, 0, 0.2012], ["Ir", "4i", 0.4289, 0, 0.3815]], "relaxed_in": "r²SCAN", "starting_structure": "a calculated one from the Alexandria database"}, "ground_state": {"method": "r²SCAN", "program": "dft", "energy_above_hull_meV_per_atom": 31, "magnetic_order": "none"}, "notes_on_the_results": {"notes": ["The free electrons' plasma energy is 2.37 eV (2.7 nearly perpendicular to the bc plane, 2.2 at 9° from c and 2.2 along b). The plasmon is given for light polarised in the direction in which the crystal conducts best. With the transitions between bands, the lowest plasmon lies at 10.12 eV, where that polarisation's ε₁ rises through zero and ε₂, with the free electrons' part, is 0.88.", "For light polarised in the direction in which the crystal conducts best, the ε₂ of the transitions between bands is already over 1 at 0.3 eV, the lowest energy that is looked at, so no onset is given. A clear window, in which it stays under 1 just above the plasmon, is looked for only where the plasmon lies under 5 eV.", "At 633 nm, by axis, ε is −4.4 + 16i at 11° from a, 0.69 + 18i along b and 2.1 + 13i at 11° from c. Depending on the polarisation, the reflectance runs from 45 to 55%, a contrast of 11 points by the unrounded values.", "The absorption of a small sphere of it in water has no strong, clear peak between 0.5 and 5 eV, but rises to 98 μm² per μm³ by 5 eV. The sphere's plasmon needs ε₁ near −3.5 and a small ε₂.", "From 1.20 eV to 3.79 eV, ε₁ is negative for one polarisation and positive for another, and that is the widest of several such stretches. But to count as hyperbolic it has to be larger in size than ε₂ in both, and no such range is 0.05 eV wide. Within that stretch it comes nearest at 2.88 eV, where ε is −4.2 + 13i at 34° from a and 2.6 + 10i at 12° from c."]}, "run_times": {"this_property": ["r²SCAN single point with independent-particle optics (12 atoms, 225 k-points, 237 bands, k·p interpolation between the k-points): 94 s on 16 vCPUs (AMD EPYC)."]}}